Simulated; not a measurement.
{"material": "HfO2, as a (001) film at +3% biaxial strain", "series": ["Fluorite oxides, in a cell of 32 formula units, as a (001) film at +3% strain: the host changes", "HfO2, in a cell of 32 formula units, as a (001) film: the strain changes", "HfO2, in a cell of 32 formula units, as a film at +3% strain: the film's plane changes"], "method": "Plane-wave PAW DFT in our DFT code, with static nuclei, in a neutral periodic cell of 32 formula units, Hf32O64. Structures were searched with the learned potential PET-MAD, which also proposed the steps, and relaxed on r²SCAN+rVV10's forces at the k-point (¼, ¼, ¼). Values in r²SCAN, PBEsol and LDA are each relaxed again in that functional, on its own lattice, and HSE06's are single points on the r²SCAN+rVV10 structures. Energies, gaps and charges are taken on four k-points that include Γ, after a search for lower electronic states, which also tries spin in the main method, and in the others if the gap is narrow. A gap is between the last filled and the first empty level there, a defect's included. The smooth cutoff is centred at 570 eV, or 510 eV in HSE06. The film is a bulk cell with no surfaces, whose plane is held at this strain from the same composition's stress-free polar phase (positive is tensile). It can stretch and shear out of that plane. The polar phase's long axis is a, its polar and spacer layers alternate along b, and its polar axis is c. Space groups are those of the pure oxides. Each phase was tested for a plateau by relaxing its atoms further, towards 0.001 eV/Å, and then its cell if they moved, and any fall of over 0.5 meV per formula unit was kept. The RPA (with screening to 400 eV) and G₀W₀ are single points on r²SCAN's orbitals, with the r²SCAN+rVV10 structures folded back to their small cells (4×4×4 k-points for 12 atoms). VASP 6.6.1 repeated the r²SCAN+rVV10 points at (¼, ¼, ¼) and 600 eV. Coordinations are Hoppe's effective ones, with their weighted bond lengths. Each rival phase is clamped to the same plane, in the lowest of the orientations that fit it best. The polar phase has the film's named orientation, and is listed again in its own lowest one, which is the fair match for its rivals. Lattices are in the first one's axes. The other methods keep the main one's orientations, which needn't be their lowest, as the functionals differ in how far they favour a denser one. A phase that wasn't found may last in an orientation that fits less well. Two cells' levels are lined up by the mean electrostatic potential at their O atoms. There is no vibrational, surface or interface energy.", "known_errors": ["The checks against measurements give mean differences, for r²SCAN+rVV10 unless another method is named. Our marks were set beforehand. A value's is in brackets, and changes between compositions or stresses have to be within 50% of their size, with 80% going the right way.", "The polar phase's lattice constants, against measured ones of HfO2 with Ce, Y or Zr and of ZrO2: 0.6% off on 16 values (mark 1%). This met our marks.", "The HSE06 gap, against a film of Hf0.5Zr0.5O2: 6% too high on 1 value (mark 10%). This met our marks.", "The tetragonal phase's energy over the monoclinic's at 0 K, against the heats of that change in hot HfO2 and ZrO2: 28% too high on 2 values (mark 30%); the change is 98% off. This missed our marks.", "Whether the dopants with which one lab found a high remanent polarisation (Y, La, Sr, Ba, Nd, Sm and Er) favour polar over monoclinic HfO2, at 6.25%, more than those with a low one (Al, Ga, In, Mg, Co and Ni): 42 of 42 pairs go the right way. This met our marks. The order within either group wasn't tested.", "Which way HfO2's phases move with more Y, Sr, Ba, Mg or Ce, against experiment: 5 of 6 go the right way. This met our marks. The wrong one is Mg's.", "Other dopants weren't checked, nor the effects of vacancies or strain.", "VASP's r²SCAN+rVV10 differs by 6% on 23 energies (of 36 meV per formula unit on average).", "In undoped crystals, on 33 energies (of 47 meV per formula unit on average), the differences from the RPA are 6% for r²SCAN+rVV10, 33% for r²SCAN, 13% for PBEsol, 35% for LDA and 50% for HSE06.", "A doped cell's stress-free phases are searched twice, the second time harder. So a lower form may remain.", "Another quasi-random arrangement of the dopants changed 84 energies between phases by 24% on average, and 28 meV per formula unit at most."], "energy_over_the_polar_phase_meV_per_formula_unit": {"monoclinic (P2₁/c)": {"r²SCAN+rVV10": -113.6, "r²SCAN": -127.9, "PBEsol": -127.6, "LDA": -121.0, "HSE06": -127.8, "r²SCAN+rVV10 in VASP": -119.5, "RPA@r²SCAN": -116.6, "methods_agree_on_the_sign": "yes"}, "antipolar orthorhombic (Pbca)": {"r²SCAN+rVV10": -30.4, "r²SCAN": -20.3, "PBEsol": -26.8, "LDA": -33.8, "HSE06": -14.5, "r²SCAN+rVV10 in VASP": -33.3, "methods_agree_on_the_sign": "yes"}, "best-oriented polar": {"r²SCAN+rVV10": -23.3, "r²SCAN": -23.6, "PBEsol": -20.8, "LDA": -20.5, "HSE06": -20.0, "r²SCAN+rVV10 in VASP": -24.5, "RPA@r²SCAN": -24.7, "methods_agree_on_the_sign": "yes"}}, "lowest_of_these": {"r²SCAN+rVV10": "monoclinic", "r²SCAN": "monoclinic", "PBEsol": "monoclinic", "LDA": "monoclinic", "HSE06": "monoclinic", "r²SCAN+rVV10 in VASP": "monoclinic"}, "changes": {"from": "HfO2, as a (001) film at 0% biaxial strain", "the monoclinic (P2₁/c) phase's energy over that of the polar phase in the film's named orientation, in meV per formula unit": {"r²SCAN+rVV10": -74.7, "r²SCAN": -74.5, "PBEsol": -73.0, "LDA": -76.3, "HSE06": -69.7, "RPA@r²SCAN": -78.6, "methods_agree_on_the_sign": "yes"}, "the antipolar orthorhombic (Pbca) phase's energy over that of the polar phase in the film's named orientation, in meV per formula unit": {"r²SCAN+rVV10": -11.8, "r²SCAN": -5.9, "PBEsol": -11.1, "LDA": -15.9, "HSE06": -3.5, "methods_agree_on_the_sign": "yes"}, "the best-oriented polar phase's energy over that of the polar phase in the film's named orientation, in meV per formula unit": {"r²SCAN+rVV10": -23.3, "r²SCAN": -23.6, "PBEsol": -20.8, "LDA": -20.5, "HSE06": -20.0, "RPA@r²SCAN": -24.7, "methods_agree_on_the_sign": "yes"}, "the polar phase's gap, in eV": {"r²SCAN+rVV10": 0.04, "r²SCAN": 0.08, "PBEsol": 0.05, "LDA": 0.01, "HSE06": 0.04, "G₀W₀@r²SCAN": 0.0, "methods_agree_on_the_sign": "too close to tell"}, "the polar phase's last filled and first empty levels, in eV": {"HSE06": [-0.04, 0.0]}}, "phases": {"polar orthorhombic (Pca2₁)": {"search": "PET-MAD relaxed 1 start, of which 1 kept this phase, and r²SCAN+rVV10 refined 1.", "r²SCAN+rVV10": {"a_b_c_A": [5.388, 5.169, 4.965], "volume_per_cation_site_A3": 34.57, "by_element": {"Hf": {"coordination": 6.5, "bond_A": 2.146, "bader_charge_e": 2.74}, "O": {"coordination": 3.3, "bond_A": 2.147, "bader_charge_e": -1.37}}, "mean_anion_shifts_from_fluorite_A": {"tetragonal_along_a": 0.393, "polar_along_c": 0.247, "antipolar_along_c": 0.265}, "mean_stress_in_the_plane_GPa": 12.2}, "r²SCAN": {"a_b_c_A": [5.404, 5.181, 4.986]}, "PBEsol": {"a_b_c_A": [5.385, 5.168, 4.959]}, "LDA": {"a_b_c_A": [5.338, 5.127, 4.907]}, "gap_eV": {"r²SCAN+rVV10": 5.01, "r²SCAN": 5.06, "PBEsol": 4.43, "LDA": 4.38, "HSE06": 6.18, "G₀W₀@r²SCAN": 6.47}}, "monoclinic (P2₁/c)": {"search": "PET-MAD relaxed 2 starts, of which 2 kept this phase, and r²SCAN+rVV10 refined 2.", "r²SCAN+rVV10": {"a_b_c_A": [5.388, 5.169, 5.074], "angles_deg": [90.0, 99.6, 90.0], "volume_per_cation_site_A3": 34.84, "by_element": {"Hf": {"coordination": 6.7, "bond_A": 2.13, "bader_charge_e": 2.73}, "O": {"coordination": 3.4, "bond_A": 2.133, "bader_charge_e": -1.36}}, "mean_stress_in_the_plane_GPa": 4.1}, "r²SCAN": {"a_b_c_A": [5.404, 5.181, 5.089], "angles_deg": [90.0, 99.6, 90.0]}, "PBEsol": {"a_b_c_A": [5.385, 5.168, 5.075], "angles_deg": [90.0, 99.8, 90.0]}, "LDA": {"a_b_c_A": [5.338, 5.127, 5.03], "angles_deg": [90.0, 99.9, 90.0]}, "gap_eV": {"r²SCAN+rVV10": 4.58, "r²SCAN": 4.62, "PBEsol": 3.98, "LDA": 3.92, "HSE06": 5.7}, "last_filled_and_first_empty_levels'_shifts_from_the_polar_phase_eV": {"HSE06": [0.06, -0.42]}}, "antipolar orthorhombic (Pbca)": {"search": "PET-MAD relaxed 1 start, of which 1 kept this phase, and r²SCAN+rVV10 refined 1.", "r²SCAN+rVV10": {"a_b_c_A": [5.388, 5.169, 4.874], "volume_per_cation_site_A3": 33.94, "by_element": {"Hf": {"coordination": 6.8, "bond_A": 2.156, "bader_charge_e": 2.73}, "O": {"coordination": 3.4, "bond_A": 2.153, "bader_charge_e": -1.37}}, "mean_stress_in_the_plane_GPa": 12.0}, "r²SCAN": {"a_b_c_A": [5.404, 5.181, 4.891]}, "PBEsol": {"a_b_c_A": [5.385, 5.168, 4.872]}, "LDA": {"a_b_c_A": [5.338, 5.127, 4.827]}, "gap_eV": {"r²SCAN+rVV10": 4.69, "r²SCAN": 4.7, "PBEsol": 4.09, "LDA": 4.06, "HSE06": 5.85}, "last_filled_and_first_empty_levels'_shifts_from_the_polar_phase_eV": {"HSE06": [-0.04, -0.37]}}, "tetragonal (P4₂/nmc)": {"search": "PET-MAD relaxed 1 start, of which 0 kept this phase, and r²SCAN+rVV10 refined 1.", "not_found": "In r²SCAN+rVV10 it relaxed to a structure nearer to the polar phase. It ended 0.06 Å rms from the pure polar phase, with 0 atoms over 0.7 Å from its sites, and 12% of the way to the Pbcn phase. That end lies at -23.3 meV per formula unit from the polar phase."}, "non-polar orthorhombic (Pbcn)": {"search": "PET-MAD relaxed 2 starts, of which 0 kept this phase, and r²SCAN+rVV10 refined 1.", "not_found": "In r²SCAN+rVV10 it relaxed to a structure nearer to the polar phase. It ended 0.06 Å rms from the pure polar phase, with 0 atoms over 0.7 Å from its sites, and 12% of the way to the Pbcn phase. That end lies at -23.3 meV per formula unit from the polar phase."}, "best-oriented polar": {"search": "PET-MAD relaxed 2 starts, of which 2 kept this phase, and r²SCAN+rVV10 refined 1.", "r²SCAN+rVV10": {"a_b_c_A": [5.388, 5.169, 4.929], "volume_per_cation_site_A3": 34.32, "by_element": {"Hf": {"coordination": 6.5, "bond_A": 2.141, "bader_charge_e": 2.74}, "O": {"coordination": 3.3, "bond_A": 2.142, "bader_charge_e": -1.37}}, "mean_stress_in_the_plane_GPa": 9.6}, "r²SCAN": {"a_b_c_A": [5.404, 5.181, 4.949]}, "PBEsol": {"a_b_c_A": [5.385, 5.168, 4.927]}, "LDA": {"a_b_c_A": [5.338, 5.127, 4.877]}, "gap_eV": {"r²SCAN+rVV10": 4.89, "r²SCAN": 4.98, "PBEsol": 4.29, "LDA": 4.19, "HSE06": 6.06}, "last_filled_and_first_empty_levels'_shifts_from_the_polar_phase_eV": {"HSE06": [0.0, -0.13]}}}, "r²SCAN+rVV10_structure_of_the_polar_phase": {"cell_A": [[10.776, 0.0, 0.0], [0.0, 10.338, 0.0], [-0.005, -0.003, 9.929]], "fractional_positions": {"Hf": "0.0159 0.0070 0.0000; 0.0159 0.0070 0.5000; 0.9841 0.2431 0.2500; 0.9841 0.2431 0.7500; 0.0159 0.5070 0.0000; 0.0159 0.5070 0.5000; 0.9841 0.7431 0.2500; 0.9841 0.7431 0.7500; 0.2340 0.0069 0.2500; 0.2340 0.0069 0.7500; 0.2660 0.2430 0.0000; 0.2660 0.2430 0.5000; 0.2340 0.5069 0.2500; 0.2340 0.5069 0.7500; 0.2660 0.7430 0.0000; 0.2660 0.7430 0.5000; 0.5159 0.0070 0.0000; 0.5159 0.0070 0.5000; 0.4841 0.2431 0.2500; 0.4841 0.2431 0.7500; 0.5159 0.5070 0.0000; 0.5159 0.5070 0.5000; 0.4841 0.7431 0.2500; 0.4841 0.7431 0.7500; 0.7340 0.0069 0.2500; 0.7340 0.0069 0.7500; 0.7660 0.2430 0.0000; 0.7660 0.2430 0.5000; 0.7340 0.5069 0.2500; 0.7340 0.5069 0.7500; 0.7660 0.7430 0.0000; 0.7660 0.7430 0.5000", "O": "0.1410 0.1397 0.1232; 0.1091 0.1398 0.3732; 0.1410 0.1398 0.6232; 0.1091 0.1398 0.8732; 0.0679 0.4068 0.1765; 0.1820 0.4068 0.4265; 0.0679 0.4068 0.6765; 0.1820 0.4068 0.9265; 0.1410 0.6397 0.1232; 0.1091 0.6398 0.3732; 0.1410 0.6397 0.6232; 0.1091 0.6398 0.8732; 0.0679 0.9068 0.1765; 0.1820 0.9068 0.4265; 0.0679 0.9068 0.6765; 0.1820 0.9068 0.9265; 0.3910 0.1103 0.1231; 0.3591 0.1102 0.3731; 0.3910 0.1103 0.6231; 0.3591 0.1102 0.8731; 0.3180 0.3432 0.1765; 0.4320 0.3432 0.4265; 0.3180 0.3432 0.6765; 0.4320 0.3432 0.9265; 0.3910 0.6103 0.1231; 0.3591 0.6102 0.3731; 0.3910 0.6103 0.6231; 0.3591 0.6102 0.8731; 0.3180 0.8432 0.1765; 0.4320 0.8432 0.4265; 0.3180 0.8432 0.6765; 0.4320 0.8432 0.9265; 0.6410 0.1398 0.1232; 0.6091 0.1398 0.3732; 0.6410 0.1398 0.6232; 0.6091 0.1398 0.8732; 0.5679 0.4068 0.1765; 0.6820 0.4068 0.4265; 0.5679 0.4068 0.6765; 0.6820 0.4068 0.9265; 0.6410 0.6398 0.1232; 0.6091 0.6398 0.3732; 0.6411 0.6398 0.6232; 0.6091 0.6398 0.8732; 0.5679 0.9068 0.1765; 0.6820 0.9068 0.4265; 0.5679 0.9068 0.6765; 0.6820 0.9068 0.9265; 0.8910 0.1103 0.1231; 0.8591 0.1102 0.3731; 0.8910 0.1103 0.6231; 0.8591 0.1102 0.8731; 0.8180 0.3432 0.1765; 0.9320 0.3432 0.4265; 0.8180 0.3432 0.6765; 0.9320 0.3432 0.9265; 0.8910 0.6103 0.1231; 0.8591 0.6102 0.3731; 0.8910 0.6103 0.6231; 0.8591 0.6102 0.8731; 0.8180 0.8432 0.1765; 0.9320 0.8432 0.4265; 0.8180 0.8432 0.6765; 0.9320 0.8432 0.9265"}}, "run_times": ["one phase's search with PET-MAD, and its r²SCAN+rVV10 relaxations in our DFT code, 5 runs (96 atoms): 79 to 106 s each on 4 vCPUs (AMD EPYC).", "tighter r²SCAN+rVV10 relaxations of the phases in our DFT code, 5 runs (96 atoms): 50 to 126 s each on 8 vCPUs (AMD EPYC, Intel Xeon).", "one phase's r²SCAN+rVV10 relaxations in our DFT code as a clamped film, with starts and steps from PET-MAD, 6 runs (96 atoms): 83 to 229 s each on 4 vCPUs (AMD EPYC).", "r²SCAN+rVV10 single points in our DFT code, with a search for lower electronic states and Bader charges (96 atoms): 1,500 s on 8 vCPUs (AMD EPYC).", "the phases, bands and saddle relaxed again in r²SCAN, in our DFT code, with steps from PET-MAD (96 atoms): 3,119 s on 4 vCPUs (AMD EPYC).", "tighter r²SCAN relaxations of the phases in our DFT code (96 atoms): 277 s on 8 vCPUs (AMD EPYC).", "r²SCAN single points in our DFT code, with a search for lower electronic states (96 atoms): 693 s on 8 vCPUs (AMD EPYC).", "the phases, bands and saddle relaxed again in PBEsol, in our DFT code, with steps from PET-MAD (96 atoms): 2,449 s on 4 vCPUs (AMD EPYC).", "tighter PBEsol relaxations of the phases in our DFT code (96 atoms): 218 s on 8 vCPUs (AMD EPYC).", "PBEsol single points in our DFT code, with a search for lower electronic states (96 atoms): 129 s on 8 vCPUs (AMD EPYC).", "the phases, bands and saddle relaxed again in LDA, in our DFT code, with steps from PET-MAD (96 atoms): 3,706 s on 4 vCPUs (AMD EPYC).", "tighter LDA relaxations of the phases in our DFT code (96 atoms): 197 s on 8 vCPUs (AMD EPYC).", "LDA single points in our DFT code, with a search for lower electronic states (96 atoms): 71 s on 16 vCPUs (AMD EPYC).", "HSE06 single points in our DFT code, with a search for lower electronic states (96 atoms): 73 s on one H200.", "single point with r²SCAN, then the RPA, in our DFT code, 6 runs (12 atoms): 15 to 22 s each on one H200.", "single point with r²SCAN, then GW, in our DFT code (12 atoms): 12 s on one H200.", "r²SCAN+rVV10 single points in our DFT code, with a search for lower electronic states (96 atoms): 166 s on 16 vCPUs (Intel Xeon).", "HSE06 single points in our DFT code, with a search for lower electronic states (96 atoms): 91 s on one H100."]}